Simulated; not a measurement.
{"formula": "Tl3Pa2PuTe6", "space_group": "C2/m", "property": "orbital make-up of the electronic states", "method": {"name": "r²SCAN+rVV10, with Löwdin's projections of the states", "program": "our DFT code", "known_error": "In our tests on 61 crystals, our DFT code and VASP agreed within 0.05 eV on a centre and 1 point on a share nine times in ten, but another choice of orbitals often changes a share by 10 to 60% of itself, and typically moves a centre by 0.1 eV, or by 0.3 for an early metal's d and 0.7 for a metal's p."}, "notes": ["Our DFT code projects the states on free atoms' orbitals, made orthogonal by Löwdin's method, and our own script averages over energy, so counts and shares are approximate.", "A shell's centre is the mean energy of the middle 80% of its filled states, over all its element's atoms, and its marks are the means around their 10% and 90% points. Its count includes its share of the bonds, so a formally empty shell has one too.", "Energies are from the valence-band top, and states are counted down to −12 eV, or −17 for Tl 6s, Tl 6p, Pa 6d, Pu 6d, Te 5s and Te 5p. A shell may have gaps between its marks, so its centre is a mean and needn't be a level. Weight in a distant band can pull a mark far out, and the centre too.", "In reality the 5f states of Pa and Pu are much changed by spin–orbit coupling and by correlation, which are left out, so their figures are only a rough guide.", "The shares of the highest filled and the lowest empty state are means over any states that are degenerate with them. Those within 0.3 eV can differ, since a flatter band nearby can outweigh that state.", "The rest of the states lies in shells that aren't named, such as most elements' outer s, or in no orbital, as between the atoms. Most metals' empty p shells aren't projected on, so their neighbours' counts and shares take in part of that weight.", "The d shells of Pa and Pu are wide enough to take in part of the neighbours' states, so their weight in the filled states can be too high.", "These states are calculated without spin–orbit coupling, which would split Te 5p and Tl 6p.", "The remaining notes are on the crystal's structure and ground state.", "Few compounds of Pa have been made, so a missing competing phase is likelier than usual.", "A partly filled 5f shell has several states in r²SCAN, and a calculation can end in one that is up to 0.1 eV per atom above the lowest, with another gap and another ranking of the magnetic orders. In our tests, r²SCAN's volumes for metals with moments on uranium, plutonium or americium ran from 6% too small to 15% too large.", "r²SCAN+rVV10 can choose the wrong magnetic order, or give one to a crystal that really has none."], "caution": "The crystal's structure or ground state is in some doubt; see the notes after the results.", "structure": {"cell": {"a": 7.578, "b": 13.142, "c": 8.7, "beta": 106.91}, "sites": [["Tl", "2a", 0, 0, 0], ["Tl", "4g", 0, 0.3357, 0], ["Pa", "4h", 0, 0.1677, 0.5], ["Pu", "2d", 0, 0.5, 0.5], ["Te", "4i", 0.2333, 0, 0.7203], ["Te", "8j", 0.2446, 0.3305, 0.7236]], "relaxed_in": "r²SCAN+rVV10", "starting_structure": "a calculated one from the Alexandria database"}, "values": {"filled_shells": {"Tl 6s": {"electrons_per_atom": 1.9, "centre_eV": -5.9, "lower_mark_eV": -7.1, "upper_mark_eV": -2.4}, "Tl 6p": {"electrons_per_atom": 1.0, "centre_eV": null, "lower_mark_eV": null, "upper_mark_eV": -2.3}, "Pa 6d": {"electrons_per_atom": 2.6, "centre_eV": null, "lower_mark_eV": null, "upper_mark_eV": -1.0}, "Pa 5f": {"electrons_per_atom": 1.9, "centre_eV": -0.87, "lower_mark_eV": -3.0, "upper_mark_eV": -0.1}, "Pu 6d": {"electrons_per_atom": 2.0, "centre_eV": null, "lower_mark_eV": null, "upper_mark_eV": -1.1}, "Pu 5f": {"electrons_per_atom": 5.6, "centre_eV": -0.8, "lower_mark_eV": -1.6, "upper_mark_eV": -0.3}, "Te 5s": {"electrons_per_atom": 1.6, "centre_eV": -11.68, "lower_mark_eV": -12.4, "upper_mark_eV": -10.1}, "Te 5p": {"electrons_per_atom": 4.3, "centre_eV": -3.23, "lower_mark_eV": -5.0, "upper_mark_eV": -2.2}}, "shares_within_0.3_eV_of_the_valence_band_top_percent": {"Pa 5f": 41, "Pu 5f": 30, "Pa 6d": 15, "Pu 6d": 6, "Te 5p": 4, "Tl 6p": 2, "the rest": 2}, "shares_within_0.3_eV_of_the_conduction_band_bottom_percent": {"Pa 5f": 60, "Pa 6d": 12, "Pu 5f": 11, "Pu 6d": 7, "Te 5p": 6, "Tl 6p": 2, "the rest": 2}, "shares_of_the_highest_filled_state_percent": {"Pa 6d": 40, "Pa 5f": 35, "Te 5p": 9, "Pu 6d": 8, "Pu 5f": 2, "Tl 6p": 1, "Te 5s": 1, "the rest": 3}, "shares_of_the_lowest_empty_state_percent": {"Pa 5f": 78, "Pa 6d": 9, "Te 5p": 5, "Pu 5f": 3, "Tl 6p": 2, "Pu 6d": 1, "the rest": 1}}, "ground_state": {"method": "r²SCAN+rVV10", "program": "our DFT code", "energy_above_hull_meV_per_atom": 27, "magnetic_order": "antiferromagnetic", "kind_of_order_is_decided_in_this_method": false}, "notes_on_the_results": {"notes": ["Part of Tl 6p lies far down, among the s bands, which pull its lower mark down to −11.7 eV, and can pull its centre too, which comes out at −4.97 eV, so neither is given as a value.", "Part of Pa 6d lies far down, among the s bands, which pull its lower mark down to −10.6 eV, and can pull its centre too, which comes out at −3.84 eV, so neither is given as a value.", "Part of Pu 6d lies far down, among the s bands, which pull its lower mark down to −11.7 eV, and can pull its centre too, which comes out at −4.28 eV, so neither is given as a value.", "The remaining notes are on the crystal's structure and ground state.", "The ground state's moments on protactinium and plutonium are the spins alone, without the orbital moments that spin–orbit coupling brings. The real moments on protactinium and plutonium, and their order, may be quite different, and in many such metals they vanish.", "The magnetic order is undecided, since the lowest states are too close to rank with confidence.", "In r²SCAN+rVV10, a gap as narrow as this crystal's is often half the real one, or less."]}, "run_times": {"this_property": ["Our DFT code, r²SCAN+rVV10 single point with density of states (24 atoms, 108 k-points, 324-point k-mesh for the density of states, spin-polarised): 4.7 min on 16 vCPUs (AMD EPYC)."]}}